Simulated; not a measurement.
{"formula": "Zr6NiAs2", "space_group": "P-62m", "property": "relaxed structure and formation energy", "method": {"name": "r²SCAN", "program": "dft", "known_error": "On compounds other than oxides and halides in our tests, it missed measured formation enthalpies by 0.06 eV per atom and volumes by 1.6% on average. Its competing phases and elements may have used any of our builds. Put on one zero, their energies agreed within 0.13 meV per atom in nine of ten, but about one magnetic run in fifty ended in another state."}, "notes": ["A learned potential took the relaxation's first steps, and DFT finished it. No distortion of lower symmetry was looked for, except any that an order of spins or orbitals brings, so the crystal may be unstable against one.", "The hull is built from a list of measured and predicted phases of these elements, in the same method. Most of those were relaxed by a learned potential and then loosely by DFT, which in a few left the potential's cell as it was.", "In our tests the cohesive energies of 22 transition metals missed by 0.4 eV per atom on average, and a compound carries its elements' errors in proportion.", "The states at the Fermi level are averaged over about 0.1 eV.", "A label such as Zr1 counts that element's sites, in the structure's order.", "The formation energy is relative to ω-Zr (lower in r²SCAN than its usual form), ferromagnetic fcc Ni and black As (not its usual form).", "Our list of phases has no other structure of this formula, so none was compared."], "structure": {"cell": {"a": 7.477, "c": 3.626}, "sites": [["Zr", "3f", 0.4131, 0, 0], ["Zr", "3g", 0.7528, 0, 0.5], ["Ni", "1a", 0, 0, 0], ["As", "2d", "1/3", "2/3", 0.5]], "relaxed_in": "r²SCAN", "before_relaxation": {"source": "a calculated one from the Alexandria database", "space_group": "P-62m", "cell": {"a": 7.515, "c": 3.629}, "sites": [["Zr", "3f", 0.4128, 0, 0], ["Zr", "3g", 0.7509, 0, 0.5], ["Ni", "1a", 0, 0, 0], ["As", "2d", "1/3", "2/3", 0.5]]}}, "values": {"formation_energy_eV_per_atom": -0.819, "energy_above_hull_meV_per_atom": 2, "cohesive_energy_eV_per_atom": 5.77, "band_gap_eV": 0.0, "states_at_fermi_level_per_eV_per_atom": 0.73, "unenhanced_sommerfeld_coefficient_mJ_per_K2_per_mol_of_atoms": 1.73, "density_g_per_cm3": 7.15, "volume_Å3_per_atom": 19.5, "magnetic_order": "none", "dimensions_of_bonding": 3, "is_polar": false, "nearest_neighbours_Å": {"Zr–Ni": 2.59, "Zr–As": 2.87}, "neighbours": {"Zr1": "4 As at 2.89 Å, 1 Ni at 3.09 Å and 8 Zr (2 at 3.12, 4 at 3.25 and 2 at 3.63 Å)", "Zr2": "2 Ni at 2.59 Å (89° apart), 2 As at 2.87 Å and 10 Zr at 3.12 to 3.63 Å", "Ni": "9 Zr (6 at 2.59 and 3 at 3.09 Å)", "As": "9 Zr (3 at 2.87 and 6 at 2.89 Å)"}, "shortest_distances_of_other_pairs_Å": {"Ni–Ni": 3.63}, "lowest_mixture_of_other_formulas": [{"formula": "Zr3As", "space_group": "P4_2/n", "share_of_atoms": 0.533, "formation_energy_eV_per_atom": -0.834, "structure_is_from": "the Materials Project"}, {"formula": "Zr7As4", "space_group": "C2/m", "share_of_atoms": 0.244, "formation_energy_eV_per_atom": -1.126, "structure_is_from": "the Materials Project"}, {"formula": "ZrNi", "space_group": "Cmcm", "share_of_atoms": 0.222, "formation_energy_eV_per_atom": -0.456, "structure_is_from": "the Materials Project"}], "energy_above_that_mixture_meV_per_atom": 2}, "notes_on_the_results": {"notes": ["Through its 4 As, Zr1 shares edges with 8 Zr, and corners with 16 Zr (Zr–As–Zr 69 to 141°). Through its 2 As, Zr2 shares edges with 2 Zr, and corners with 12 Zr (Zr–As–Zr 69 to 141°). That count leaves out Ni.", "The relaxed crystal is itself among the listed phases, one built by analogy with a form of Zr₆CoAs₂.", "No lower state came from starting with parallel or opposed spins."]}, "run_times": {"relaxation_and_ground_state": ["The learned potential PET-OMat, first guess at the structure, which DFT may not use (9 atoms): 8 s on 4 vCPUs (AMD EPYC).", "r²SCAN single point, 10 runs (9 atoms): from 12 s (250 k-points, light settings) to 36 s (250 k-points, spin-polarised, light settings) on 4 vCPUs (AMD EPYC), summing to 3.8 min.", "r²SCAN single point, 2 runs (18 atoms, spin-polarised, light settings): 20 s (5×5×5 k-mesh) and 32 s (180 k-points) on 16 vCPUs (AMD EPYC).", "r²SCAN relaxation (9 atoms, 250 k-points, 6 steps): 29 s on 4 vCPUs (AMD EPYC).", "r²SCAN single point with band energies (9 atoms, 297 k-points, bands at 132 k-points): 11 s on 16 vCPUs (AMD EPYC).", "Together these used 34 vCPU-minutes."]}}